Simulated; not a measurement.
{"series": "Core levels after a step on bare GaAs(110): M(NMe₂)₄ dissociates at its bond to NMe₂", "what_changes": "the central atom M", "about": "These values are gathered from the members' own records, and the series may have further members that aren't given here. A pair of members is compared in the methods that have both. The methods disagree on it if two put it in opposite orders, each by more than any stated margin, and it's otherwise too close to tell if one is within that margin. Signs are counted likewise. A percentage is null where the mean size is within the margin. Agreement between methods doesn't show that they're right.", "quantities": [{"quantity": "N 1s binding energy from the clean face's vacuum level, in eV", "methods_and_checks": ["Plane-wave PAW DFT in VASP 6.6.1, as the difference of total energies with and without a core hole, corrected on a surface for the hole's periodic images. Each functional takes the same structure, which r²SCAN+rVV10 in our DFT code relaxed, mostly from a learned potential's proposal. Each element's binding energies are tied to one measured line, so the functionals' agreement on their size shows little, and it's their changes between members that test them. The runs have a frozen core, and on our test molecules r²SCAN's 2p shifts of Al, Si, P and S were on average 6 to 7% larger than all-electron PySCF's, by up to 0.6 eV, and some metals' were off by as large a share or more. A small shift whose initial- and final-state parts nearly cancel can be off by a larger one. A member with unlike atoms of an element gives the sort that its note names. Unless the quantity names an element, that atom can be of another element from one member to the next, as the one that binds comes first. Outside metals each face has its own zero, its vacuum level, so a change of binding energy between faces includes that of their potentials, and spectra wouldn't show it as it stands. Members can differ in their site and coverage, and their own records have the known errors."], "members": [{"member": "Hf", "note": "1s of N in C2H6N, bonded to 2 C, and to Ga of the surface; its sort is unchecked against measurements", "r²SCAN": 402.17, "HSE06": 402.13, "PBEsol": 402.34}, {"member": "Ti", "note": "1s of N in C6H18N3Ti, bonded to 2 C and Ti, and to Ga of the surface; its sort is unchecked against measurements", "r²SCAN": 403.78, "HSE06": 403.85, "PBEsol": 403.85}], "agreement": {"margin": 0.1, "all methods": {"on_each_member's_sign": {"agree": 2, "disagree": 0}, "on_each_pair's_order": {"agree": 1, "disagree": 0}}, "HSE06 against r²SCAN": {"on_each_member's_sign": {"agree": 2, "disagree": 0}, "on_each_pair's_order": {"agree": 1, "disagree": 0}, "mean_difference": 0.015, "mean_absolute_difference_as_percent_of_the_mean_size": 0.0, "mean_absolute_difference_in_changes_between_members_as_percent_of_their_mean_size": 6.8}, "PBEsol against r²SCAN": {"on_each_member's_sign": {"agree": 2, "disagree": 0}, "on_each_pair's_order": {"agree": 1, "disagree": 0}, "mean_difference": 0.12, "mean_absolute_difference_as_percent_of_the_mean_size": 0.0, "mean_absolute_difference_in_changes_between_members_as_percent_of_their_mean_size": 6.2}}}, {"quantity": "C 1s binding energy from the clean face's vacuum level, in eV", "methods_and_checks": ["Plane-wave PAW DFT in VASP 6.6.1, as the difference of total energies with and without a core hole, corrected on a surface for the hole's periodic images. Each functional takes the same structure, which r²SCAN+rVV10 in our DFT code relaxed, mostly from a learned potential's proposal. Each element's binding energies are tied to one measured line, so the functionals' agreement on their size shows little, and it's their changes between members that test them. The runs have a frozen core, and on our test molecules r²SCAN's 2p shifts of Al, Si, P and S were on average 6 to 7% larger than all-electron PySCF's, by up to 0.6 eV, and some metals' were off by as large a share or more. A small shift whose initial- and final-state parts nearly cancel can be off by a larger one. A member with unlike atoms of an element gives the sort that its note names. Unless the quantity names an element, that atom can be of another element from one member to the next, as the one that binds comes first. Outside metals each face has its own zero, its vacuum level, so a change of binding energy between faces includes that of their potentials, and spectra wouldn't show it as it stands. Members can differ in their site and coverage, and their own records have the known errors."], "members": [{"member": "Hf", "note": "1s of C in C6H18HfN3, bonded to 3 H and N; its sort is unchecked against measurements", "r²SCAN": 290.65, "HSE06": 290.64, "PBEsol": 290.55}, {"member": "Ti", "note": "1s of C in C6H18N3Ti, bonded to 3 H and N; its sort is unchecked against measurements", "r²SCAN": 290.83, "HSE06": 290.83, "PBEsol": 290.72}], "agreement": {"margin": 0.1, "all methods": {"on_each_member's_sign": {"agree": 2, "disagree": 0}, "on_each_pair's_order": {"agree": 1, "disagree": 0}}, "HSE06 against r²SCAN": {"on_each_member's_sign": {"agree": 2, "disagree": 0}, "on_each_pair's_order": {"agree": 1, "disagree": 0}, "mean_difference": -0.005, "mean_absolute_difference_as_percent_of_the_mean_size": 0.0, "mean_absolute_difference_in_changes_between_members_as_percent_of_their_mean_size": 5.6}, "PBEsol against r²SCAN": {"on_each_member's_sign": {"agree": 2, "disagree": 0}, "on_each_pair's_order": {"agree": 1, "disagree": 0}, "mean_difference": -0.105, "mean_absolute_difference_as_percent_of_the_mean_size": 0.0, "mean_absolute_difference_in_changes_between_members_as_percent_of_their_mean_size": 5.6}}}, {"quantity": "shift from the substrate's own line, of a surface atom that the species has changed, in eV", "methods_and_checks": ["Plane-wave PAW DFT in VASP 6.6.1, as the difference of total energies with and without a core hole, corrected on a surface for the hole's periodic images. Each functional takes the same structure, which r²SCAN+rVV10 in our DFT code relaxed, mostly from a learned potential's proposal. Each element's binding energies are tied to one measured line, so the functionals' agreement on their size shows little, and it's their changes between members that test them. The runs have a frozen core, and on our test molecules r²SCAN's 2p shifts of Al, Si, P and S were on average 6 to 7% larger than all-electron PySCF's, by up to 0.6 eV, and some metals' were off by as large a share or more. A small shift whose initial- and final-state parts nearly cancel can be off by a larger one. A member with unlike atoms of an element gives the sort that its note names. Unless the quantity names an element, that atom can be of another element from one member to the next, as the one that binds comes first. Outside metals each face has its own zero, its vacuum level, so a change of binding energy between faces includes that of their potentials, and spectra wouldn't show it as it stands. Members can differ in their site and coverage, and their own records have the known errors."], "members": [{"member": "Hf", "note": "2p3/2 of surface Ga bonded to 3 As, and to N of the species; its sort is unchecked against measurements", "r²SCAN": -0.22, "HSE06": -0.22, "PBEsol": -0.21}, {"member": "Ti", "note": "2p3/2 of surface Ga bonded to 3 As, and to N of the species; its sort is unchecked against measurements", "r²SCAN": -0.22, "HSE06": -0.2, "PBEsol": -0.22}], "agreement": {"margin": 0.1, "all methods": {"on_each_member's_sign": {"agree": 2, "disagree": 0}, "on_each_pair's_order": {"agree": 0, "disagree": 0, "too_close_to_tell": 1}}, "HSE06 against r²SCAN": {"on_each_member's_sign": {"agree": 2, "disagree": 0}, "on_each_pair's_order": {"agree": 0, "disagree": 0, "too_close_to_tell": 1}, "mean_difference": 0.01, "mean_absolute_difference_as_percent_of_the_mean_size": 4.5, "mean_absolute_difference_in_changes_between_members_as_percent_of_their_mean_size": null}, "PBEsol against r²SCAN": {"on_each_member's_sign": {"agree": 2, "disagree": 0}, "on_each_pair's_order": {"agree": 0, "disagree": 0, "too_close_to_tell": 1}, "mean_difference": 0.005, "mean_absolute_difference_as_percent_of_the_mean_size": 2.3, "mean_absolute_difference_in_changes_between_members_as_percent_of_their_mean_size": null}}}]}